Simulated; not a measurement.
{"property": "migration barrier of a dopant or an impurity", "host": "ZrSiO4", "host_structure": "zircon-type", "guest": "Sn", "defect": "interstitial Sn", "charge": 4, "unpaired_electrons": 0, "choice_of_charge": "A rough first look in r²SCAN tried the charges +4, +2 and 0. This one was taken as the lowest of those over part of the gap. It needn't be the stable one at a given Fermi level.", "definition": "The highest point of the lowest path that was found on which the guest can travel without end in at least one direction, counted from the defect's lowest form (a form is a relaxed local minimum), at a fixed charge and spin. As for diffusion in equilibrium, the path needn't pass through that form, though a guest that starts there has to get out of it first. The guest may take a host atom's site while that atom stays beside it (within 3.3 Å for the lowest form, unless the path has a lower one, and about 4.7 Å on the way, or 0.3 Å more in the larger cell). It leaves out the energy to form the defect, and any trapping at others.", "method": "Plane-wave PAW DFT in our DFT code, on the host's r²SCAN lattice, with the supercell fixed and all atoms free. Forms were relaxed from many starts and joined by climbing-image elastic bands, in r²SCAN at 420 eV, in 96 sites with one mean-value k-point. The search then went on from its low forms and hops in 324 sites with the Γ point. In all it took 109 relaxations and 83 bands in r²SCAN. r²SCAN's barrier is from single points on the deciding structures, at 520 eV with one mean-value k-point. HSE06's adds to each of those the change from r²SCAN to HSE06 in the 96-site cell, where both relaxed the forms and the bands. HSE06 had no search of its own. The barrier has no spin polarisation. Single points at 420 eV, with the searches' k-points, then tested the lowest form and the highest saddle against r²SCAN's triplet and, if that lay under 2.5 eV above, against a start with opposite spins. Warnings about magnetism can come from those. A charged cell has a uniform background, and no correction, which would nearly cancel in a barrier. There is no zero-point, thermal, spin–orbit or added dispersion term.", "known_errors": "Against measured barriers of interstitials, r²SCAN missed 13 in covalent semiconductors, mostly silicon, by 0.11 eV on average (at worst 0.75 too low); 5 of H, Li and He in TiO₂, SnO₂ and In₂O₃ by 0.42 eV on average (at worst 1.15 too low); and 10 loosely measured ones, most in nitrides, by 0.43 eV on average (at worst 1.15 too low). HSE06 did about as well. None was of a halogen or in HfO₂, ZrO₂ or Al₂O₃, and a measured barrier can include trapping or be along a harder direction. The search can miss a lower form or path. A second one, with other random starts and twice the effort, moved 3 of 97 barriers by over 0.1 eV. VASP, on the same structures, came within 0.02 eV of 18 r²SCAN barriers of closed-shell defects in hosts with a gap, on average, and 0.11 at worst.", "doubts": ["Some of these results are doubtful; see the notes after them."], "migration_barrier_eV": {"r2SCAN": 0.63, "HSE06": 0.66}, "r2SCAN_barrier_is_for_travel": "along [0 0 1]", "directions": {"about": "These are r²SCAN's as relaxed, and those by extent count from form A. Directions and planes are in the conventional cell, and stand for their equivalents, which together may span more dimensions than one path does. All but the lowest had a lighter search, and so are upper bounds.", "r2SCAN_barriers_by_extent_of_travel_eV": {"along [0 0 1]": 0.63, "in all three dimensions": 1.39}}, "path": {"about": "Structures and energies here are r²SCAN's as relaxed, before the final single points, and energies count from form A. A letter stands for all of a form's copies by symmetry, and a hop may be taken either way. Up to five of the lowest forms are listed, with those on the path. Other atoms than those named may lie well off their sites.", "forms": {"A": {"r2SCAN_energy_eV": 0.0, "is": "Sn between the sites. Nearest to the guest are 6 O at 1.99 to 2.08 Å."}, "B": {"r2SCAN_energy_eV": 0.11, "is": "Sn between the sites. Nearest to the guest are 6 O at 1.90 to 2.17 Å."}, "C": {"r2SCAN_energy_eV": 0.52, "is": "Sn between the sites. Nearest to the guest are 5 O at 1.92 to 2.11 Å."}, "D": {"r2SCAN_energy_eV": 0.7, "is": "Sn between the sites. Nearest to the guest are 6 O at 1.93 to 2.35 Å."}}, "hops": [{"hop": 1, "between": ["A", "A"], "largest_moves": "Sn by 1.5 Å", "r2SCAN_energies_along_it_eV": [0.0, 0.31, 0.63, 0.32, 0.0], "is_the_highest": true}], "a_sequence_of_hops_that_repeats": [1], "at_the_highest_saddle": "Nearest to the guest are 4 O at 1.96 to 2.01 Å and 2 O at 2.28 Å."}, "r2SCAN_as_relaxed_by_sites_in_the_supercell_eV": {"96": 0.67, "324": 0.63, "96, for the larger cell's form and saddle": 0.67}, "structures": {"about": "The cells are the host's r²SCAN ones. The atoms are those within 4.5 Å of the guest, in Å from it, as r²SCAN relaxed them. The saddle needn't lie beside the lowest form.", "space_group": "I4_1/amd (141)", "conventional_cell_ang": [[6.624, 0.0, 0.0], [0.0, 6.624, 0.0], [0.0, 0.0, 5.988]], "supercell_ang": [[-9.935, 9.935, 8.982], [9.935, -9.935, 8.982], [9.935, 9.935, -8.982]], "lowest_form": ["Sn 0.00 0.00 0.00", "O -1.94 -0.34 -0.29", "O 1.93 -0.34 0.29", "O -0.42 1.64 1.15", "O 0.42 1.64 -1.15", "O 0.41 -1.41 -1.47", "O -0.41 -1.40 1.48", "Si -1.89 -1.70 0.75", "Si 1.89 -1.70 -0.75", "Zr -1.95 2.03 -0.86", "Zr 1.95 2.03 0.86", "O -1.68 0.59 -2.61", "O 1.68 0.59 2.61", "Si 1.70 1.76 -2.25", "Si -1.70 1.76 2.25", "O -1.81 -2.79 -0.38", "O 1.81 -2.79 0.39", "Zr -1.79 -1.61 -2.34", "Zr 1.79 -1.61 2.34", "O 2.88 1.85 -1.13", "O -2.88 1.85 1.14", "O 1.70 0.51 -3.27", "O -1.70 0.52 3.28", "O 2.92 -1.63 -1.93", "O -2.92 -1.63 1.93", "O -1.63 3.93 -0.32", "O 1.63 3.93 0.32", "O -0.43 -1.51 -4.10", "O 0.43 -1.51 4.10", "O -1.71 3.03 -2.69", "O 1.71 3.03 2.70", "O -3.86 1.82 -1.20", "O 3.87 1.82 1.21", "Si -1.66 1.76 -3.75", "Si 1.66 1.76 3.75", "O -3.79 -1.52 -1.85", "O 3.79 -1.52 1.85", "Zr 1.73 -1.54 -3.85", "Zr -1.73 -1.54 3.85"], "highest_saddle": ["Sn 0.00 0.00 0.00", "O 0.55 1.82 0.47", "O -1.82 -0.55 -0.47", "O 1.73 -0.46 -0.90", "O 0.46 -1.73 0.90", "O -0.43 1.42 -1.73", "O -1.42 0.43 1.73", "Si 1.89 -1.89 0.00", "Zr -1.99 1.99 0.00", "Si -1.71 -1.86 -1.54", "Si 1.86 1.71 1.54", "O -0.36 -1.68 -2.41", "O 1.68 0.36 2.41", "Zr 1.90 1.82 -1.60", "Zr -1.82 -1.90 1.60", "O 2.97 1.71 0.38", "O -1.71 -2.97 -0.38", "O 1.81 -2.96 -1.15", "O 2.96 -1.81 1.15", "Si -1.61 1.57 -2.95", "Si -1.57 1.61 2.95", "O 1.69 0.43 -3.35", "O -0.43 -1.69 3.35", "O -2.87 1.71 -1.92", "O -1.71 2.87 1.92", "Zr 1.71 -1.75 -3.08", "Zr 1.75 -1.71 3.08", "O -1.61 3.84 -0.45", "O -3.84 1.61 0.45", "O 1.69 3.77 -1.09", "O -3.77 -1.69 1.09", "O -2.87 -1.79 -2.62", "O 1.79 2.87 2.62", "O -1.63 0.36 -4.00", "O -0.36 1.63 4.00"]}, "notes_on_the_results": {"doubts": ["In r²SCAN a form with the displaced host atom further from the guest, or the host further rearranged, lies up to 0.6 eV below the lowest compact form. It isn't the zero here, so the barrier may be too low by that much, or the defect may break up before it travels."]}, "warnings_in_any_run_including_those_set_aside": {"cutoff_below_recommended": "The cutoff of 420 eV is below the recommended 500 eV.", "changed_orbitals": "An atom's p, d or f electrons moved to other orbitals or atoms between two SCF runs.", "neb_end_point": "The first end point is at least 0.673 eV higher than another geometry on the same side of the energy maximum, so the barrier from this end point is underestimated."}, "run_times": ["a first look at one charge, with several r²SCAN relaxations side by side, in our DFT code (97 atoms): 201 s on 16 vCPUs (AMD EPYC).", "a stretch of the search, which is many r²SCAN relaxations and elastic bands, in our DFT code, 3 runs (97 to 325 atoms): 497 to 6,269 s each on 16 vCPUs (AMD EPYC).", "r²SCAN single point, in our DFT code, 2 runs (97 atoms): 16 to 30 s each on 16 vCPUs (AMD EPYC).", "r²SCAN single point, at the higher cutoff and on the finer mesh, in our DFT code, 5 runs (325 atoms): 79 to 133 s each on 16 vCPUs (AMD EPYC).", "relaxations in r²SCAN and then in HSE06, in our DFT code, 2 runs (97 atoms): 71 to 95 s each on 16 vCPUs (AMD EPYC).", "elastic bands in r²SCAN and then in HSE06, with their ends' relaxations, in our DFT code, 3 runs (97 atoms): 275 to 401 s each on 16 vCPUs (AMD EPYC).", "HSE06 single point, in our DFT code (97 atoms): 53 s on 16 vCPUs (Intel Xeon).", "r²SCAN single points that test a closed shell against spin-polarised states, in our DFT code, 3 runs (97 to 325 atoms): 54 to 289 s each on 16 vCPUs (AMD EPYC)."]}